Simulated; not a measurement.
{"formula": "CaAu2F12", "space_group": "P-4m2", "property": "surface energy and band edges", "of": {"face": "(2 0 1)", "terminations": ["2 F, with F at 0.35 Å, Ca at 0.50 Å, Au (out of AuF2) at 1.16 Å and 2 F at 1.29 Å beneath it as cut", "2 F (out of AuF2), with F at 0.54 Å and Au at 1.35 Å beneath it as cut"]}, "method": {"name": "r²SCAN+rVV10 on a slab", "program": "dft"}, "notes": ["The cut isn't flat, but goes round some atoms.", "The cut breaks 4.7 Ca–F (2.48 Å) bonds per nm², for the two new faces together.", "The slab's two sides differ, so its energy and stress are their means, and any pair of numbers is in the order of the terminations.", "The slab is bare and stoichiometric. A learned potential (PET-OMat) chose its cut.", "The values leave out spin–orbit coupling.", "The remaining notes are on the crystal's structure and ground state.", "A real form can lie above another if it is made at high pressure or temperature. DFT can also misrank two forms, as r²SCAN puts rutile above anatase, and hcp Co above bcc.", "In our tests on compounds of Rh, Ir, Pd, Pt or Au with oxygen or a halogen, the gap in r²SCAN+rVV10 was typically 30 to 50% narrower than HSE06's, which may itself be too wide."], "caution": "Some of these results are doubtful; see the notes after them.", "structure": {"cell": {"a": 6.015, "c": 6.465}, "sites": [["Ca", "1a", 0, 0, 0], ["Au", "2g", 0, 0.5, 0.2391], ["F", "2g", 0, 0.5, 0.5316], ["F", "2g", 0, 0.5, 0.9435], ["F", "8l", 0.2066, 0.2579, 0.2282]], "relaxed_in": "r²SCAN+rVV10", "starting_structure": "a calculated one from the Materials Project", "slab": {"atoms": 90, "thickness_A": 16.4, "surface_cell": {"a": 6.01, "b": 14.26, "gamma": 90.0}}}, "values": {"mean_surface_energy_J_per_m2": null, "ionisation_energy_eV": null, "electron_affinity_eV": null}, "ground_state": {"method": "r²SCAN+rVV10", "program": "dft", "energy_above_hull_meV_per_atom": 34, "magnetic_order": "none"}, "notes_on_the_results": {"notes": ["As cut, the slab seems to have an electric field inside, from a polar cut or from charge that passes between its sides, and it wasn't relaxed. Another termination of this face needn't have one. Such a field tilts a slab's levels, and makes its energy depend on its thickness. So its figures are unreliable, and none is given as a value.", "The remaining notes are on the crystal's structure and ground state.", "The crystal lies 34 meV per atom above another structure of this formula, one built by analogy in space group C2."], "on_the_method": {"known_error": "None applies, since it gives no value."}}, "run_times": {"this_property": ["The learned potential PET-OMat, first guess at the structure, which DFT may not use (15 atoms): 10 s on 4 vCPUs (AMD EPYC).", "The learned potential PET-OMat, screening and relaxations of candidate slabs, 7 runs (at most 128 atoms): from 3.2 min (1 face) to 14 min (12 faces) on 16 vCPUs (AMD EPYC), summing to 42 min.", "r²SCAN+rVV10 single point, 16 runs: from 25 s (15 atoms, 891 k-points) to 9.2 min (135 atoms, 27 k-points, cell with vacuum) on 16 vCPUs (AMD EPYC), summing to 41 min.", "r²SCAN+rVV10 single point, 6 runs: from 10 s (15 atoms, 4×4×4 k-mesh) to 18 s (30 atoms, 36 k-points) on 4 vCPUs (AMD EPYC), summing to 90 s.", "r²SCAN+rVV10 relaxation in a fixed cell (90 atoms, 4 k-points, cell with vacuum, 15 steps): 2.2 min on 16 vCPUs (AMD EPYC).", "r²SCAN+rVV10 single point with band energies, 2 runs (15 atoms, bands at 1 k-point): 8 s (32 k-points) and 9 s (54 k-points) on 4 vCPUs (AMD EPYC).", "HSE06 single point with band energies, 2 runs (15 atoms, 54 k-points, bands at 1 k-point): 17 s each on 16 vCPUs (AMD EPYC).", "Together these used 23 vCPU-hours.", "These runs were for 6 cuts of its faces together."]}}